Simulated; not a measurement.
{"film": "amorphous Ga₂O₃", "defect": "an oxygen vacancy", "method": "Plane-wave PAW DFT in VASP 6.6.1, with the potentials In_d, Ga_d_GW, Zn, O and H, at 450 eV, in a periodic amorphous cell of about 72 metal atoms, made self-consistent at the one k-point (¼, ¼, ¼). Each run begins with a rough one in PBEsol, which in a charged cell gives a BRMIX warning, as it starts from neutral atoms. Every run is a single point at a structure that r²SCAN relaxed in our DFT code, in a cell that a learned potential had quenched. A defect's structure is a minimum from a search about one site. It needn't be the lowest there, nor its charge the stable one. The cell has one defect for about 100 O, and a uniform background cancels any charge. Its O are matched to the perfect film's by the least movement, which also names any vacant site, and a distance from the defect is from the nearest of that site and its H. r²SCAN and LAK are meta-GGAs, and HSE06 is a screened hybrid. A hyperfine coupling, as ESR or ENDOR sees it, is between the cell's one unpaired electron and a nucleus, with the atoms at rest, scalar relativity and no spin–orbit coupling. It has an isotropic (Fermi contact) part and a dipolar one, and its principal values include both. The core's polarisation is included for O, and left out for the metals. The nuclear g-factors are 5.586 for ¹H, −0.758 for ¹⁷O, 1.231 for ¹¹⁵In, 1.344 for ⁶⁹Ga and 0.350 for ⁶⁷Zn, from PySCF's table. An atom's spin is that within its own sphere, so the atoms' spins add up to less than one, and H's small sphere holds only about 37% of a neutral H atom's. The spread is the share of the atoms over which the spin lies, by the participation ratio of their spins' sizes. The pattern's standard deviation is that in field of all the ESR lines together, resolved splittings included, from the couplings of all the cell's In, Ga and H, taken as those isotopes, over all directions, at a g of 2 and in a much greater field. It isn't one line's width, and where one nucleus gives most of it, ESR may see separate lines. In, Ga and Zn count as bonded to O within 2.65, 2.35 and 2.5 Å, and to H within 2.45, 2.2 and 2.25, and H to O within 1.3.", "film's_making": "The film is modelled by 8 cubic, periodic and stoichiometric cells of 180 atoms, with no surface and no hydrogen of their own. A learned potential cooled each from a melt, at 10 K/ps from 1,900 to 700 K, at no pressure. r²SCAN relaxed the cells to zero pressure, though a cube keeps a shear stress of about 1 GPa, and aged them: it put a vacancy (neutral, and +2) or a proton at each O, or a hydride beside each metal atom, relaxed, undid that and relaxed again, and kept any form that was over 0.04 eV lower with no O–O or metal–metal bond. A wider search can still find lower ones. A sputtered or ALD film isn't made so, and its structure may differ.", "known_errors": "Such a form is almost never the stable one, and many sites have none. Of about 2,100, 99% lay over the mean of the two neighbouring charges in HSE06, and a neutral H atom by 1.7 to 3.2 eV. In eight small radicals in r²SCAN, each element's largest principal values were on average within 3% of those of PySCF with all electrons. In another, whose spin lies in a p orbital of O, r²SCAN's isotropic part there was 50% too large, and HSE06's 4%. At a Zn with spin in its d shell, the core's term that is left out can exceed the isotropic coupling. In six defects' cells in r²SCAN, four k-points moved the largest isotropic coupling by at most 3%, though in three the gap closed, so a larger cell, which wasn't tried, might not hold the electron so. LAK's and HSE06's values are at r²SCAN's structure, and would differ at their own. No second code has repeated a film.", "lab_check": "Against the largest principal values at ten nuclei, of interstitial Zn in ZnSe, H in CaF₂, muonium in MgO and the radicals ZnH, GaO and InO, HSE06's median miss was 5%, with eight within 30%, which passes our bars of 15% and three quarters. r²SCAN's was 5%, and LAK's 6%. But the only Ga and In among them, in GaO and InO, were 46 and 68% too small in HSE06, 30 and 44% in r²SCAN, and 10 and 12% in LAK. We found no measured coupling of a vacancy, or in a film.", "series": "Hyperfine couplings: oxygen vacancies in amorphous Ga₂O₃", "cell": {"name": "cell 2, site 154", "atoms_with_no_defect": "Ga72 O108", "side_Å": 12.88, "film's_density_g/cm³": 5.26}, "charge": "+1", "metals_about_the_vacant_site_in_the_perfect_film": "Ga3", "atoms_within_4_Å_of_the_defect_or_described_below,_by_their_numbers_in_this_cell,_xyz_in_Å": "the vacant site: 0.00 0.00 0.00; Ga 46: 0.32 -0.07 1.70; Ga 16: -0.34 1.26 -1.36; O 120: -1.62 -0.27 -1.49; O 92: -0.88 -1.51 1.46; Ga 61: -2.08 -1.19 0.08; O 98: 1.79 1.11 1.73; O 154: 0.73 2.68 -0.64; O 100: -1.00 0.99 2.51; O 125: 0.68 0.93 -2.94; O 111: 1.73 -1.22 2.55; O 87: -1.55 -2.78 -0.93; Ga 37: 1.85 2.66 0.80; O 119: -1.99 2.25 -1.52; O 155: -3.27 0.39 0.77; Ga 59: -2.58 1.72 1.81; Ga 4: -3.06 0.74 -2.30; O 164: 0.46 3.35 2.04; Ga 56: 3.05 0.09 2.52; Ga 26: -2.10 -2.14 -2.59; Ga 53: -1.43 -2.26 3.07; Ga 13: 0.25 4.29 -1.42", "electrons": "one more than O²⁻, OH⁻, H⁻ and H₂ need", "spin's_spread": {"r²SCAN": 0.047, "LAK": 0.049, "HSE06": 0.042}, "atom_with_the_most_spin_in_its_sphere": {"r²SCAN": "Ga 16", "LAK": "Ga 16", "HSE06": "Ga 16"}, "nuclei,_which_are_any_H_and_the_atoms_with_the_most_spin_or_contact_density": [{"nucleus": "⁶⁹Ga of atom 16", "neighbours": "O at 1.91, 1.91, 1.93 and 2.00 Å; nearest metal Ga at 2.92 Å", "from_the_defect_Å": 1.89, "in_the_perfect_film": "O at 1.85, 1.92, 1.92, 1.93 and 2.15 Å; nearest metal Ga at 2.97 Å", "moved_from_there_Å": 0.04, "spin_in_s,_p_and_d": {"r²SCAN": "0.058 0.053 0.010", "LAK": "0.055 0.049 0.009", "HSE06": "0.058 0.054 0.011"}, "isotropic_coupling_MHz": {"r²SCAN": 1145, "LAK": 1100, "HSE06": 1119}, "principal_values_MHz": {"r²SCAN": [1108, 1110, 1217], "LAK": [1062, 1063, 1177], "HSE06": [1082, 1084, 1193]}}, {"nucleus": "⁶⁹Ga of atom 46", "neighbours": "O at 1.87, 1.89, 1.89 and 2.01 Å; nearest metal Ga at 2.86 Å", "from_the_defect_Å": 1.73, "in_the_perfect_film": "O at 1.85, 1.89, 1.92, 1.92 and 2.02 Å; nearest metal Ga at 2.83 Å", "moved_from_there_Å": 0.1, "spin_in_s,_p_and_d": {"r²SCAN": "0.051 0.054 0.014", "LAK": "0.048 0.051 0.014", "HSE06": "0.051 0.055 0.015"}, "isotropic_coupling_MHz": {"r²SCAN": 1000, "LAK": 956, "HSE06": 971}, "principal_values_MHz": {"r²SCAN": [960, 964, 1076], "LAK": [915, 918, 1037], "HSE06": [931, 935, 1049]}}, {"nucleus": "¹⁷O of atom 120", "neighbours_(and_how_many_O_each_metal_has)": "Ga at 1.88 Å (5 O), Ga at 1.94 Å (5 O), Ga at 2.00 Å (4 O), Ga at 2.22 Å (5 O)", "from_the_defect_Å": 2.22, "in_the_perfect_film": "Ga at 1.85 Å (5 O), Ga at 1.91 Å (5 O), Ga at 1.99 Å (5 O), Ga at 2.15 Å (5 O)", "moved_from_there_Å": 0.26, "spin_in_s,_p_and_d": {"r²SCAN": "0.009 0.048 0.000", "LAK": "0.009 0.053 0.000", "HSE06": "0.010 0.046 0.000"}, "isotropic_coupling_MHz": {"r²SCAN": -85, "LAK": -85, "HSE06": -86}, "principal_values_MHz": {"r²SCAN": [-75, -75, -105], "LAK": [-75, -76, -105], "HSE06": [-76, -76, -105]}}, {"nucleus": "¹⁷O of atom 98", "neighbours_(and_how_many_O_each_metal_has)": "Ga at 1.80 Å (4 O), Ga at 1.81 Å (5 O), Ga at 1.89 Å (4 O)", "from_the_defect_Å": 2.72, "in_the_perfect_film": "Ga at 1.80 Å (4 O), Ga at 1.82 Å (5 O), Ga at 1.92 Å (5 O)", "moved_from_there_Å": 0.21, "spin_in_s,_p_and_d": {"r²SCAN": "0.007 0.036 0.000", "LAK": "0.007 0.040 0.000", "HSE06": "0.007 0.035 0.000"}, "isotropic_coupling_MHz": {"r²SCAN": -63.9, "LAK": -64.2, "HSE06": -62.5}, "principal_values_MHz": {"r²SCAN": [-56.3, -56.3, -79.0], "LAK": [-56.3, -56.6, -79.8], "HSE06": [-55.0, -55.1, -77.2]}}, {"nucleus": "⁶⁹Ga of atom 53", "neighbours": "O at 1.83, 1.86, 1.86 and 1.87 Å; nearest metal Ga at 3.05 Å", "from_the_defect_Å": 4.07, "in_the_perfect_film": "O at 1.80, 1.84, 1.85 and 1.86 Å; nearest metal Ga at 3.00 Å", "moved_from_there_Å": 0.14, "spin_in_s,_p_and_d": {"r²SCAN": "0.005 0.004 0.001", "LAK": "0.004 0.004 0.001", "HSE06": "0.004 0.004 0.001"}, "isotropic_coupling_MHz": {"r²SCAN": 93.3, "LAK": 85.7, "HSE06": 82.3}, "principal_values_MHz": {"r²SCAN": [90.5, 90.7, 98.8], "LAK": [82.6, 82.8, 91.7], "HSE06": [79.4, 79.6, 87.8]}}, {"nucleus": "⁶⁹Ga of atom 13", "neighbours": "O at 1.80, 1.81, 1.85 and 1.85 Å; nearest metal Ga at 3.02 Å", "from_the_defect_Å": 4.53, "in_the_perfect_film": "O at 1.81, 1.82, 1.83 and 1.85 Å; nearest metal Ga at 3.01 Å", "moved_from_there_Å": 0.03, "spin_in_s,_p_and_d": {"r²SCAN": "0.004 0.004 0.001", "LAK": "0.004 0.004 0.001", "HSE06": "0.004 0.004 0.001"}, "isotropic_coupling_MHz": {"r²SCAN": 77.5, "LAK": 69.9, "HSE06": 66.9}, "principal_values_MHz": {"r²SCAN": [74.2, 74.5, 83.9], "LAK": [66.4, 66.6, 76.7], "HSE06": [63.7, 64.0, 73.0]}}], "ESR_pattern's_standard_deviation_mT": {"whole": {"r²SCAN": 61.1, "LAK": 58.6, "HSE06": 59.5}, "without_the_nucleus_that_adds_most": {"r²SCAN": 40.5, "LAK": 38.7, "HSE06": 39.3}}, "run_times": ["r²SCAN single point with spin, and hyperfine couplings, in VASP (179 atoms): 2,002 s on 16 vCPUs (AMD EPYC).", "LAK single point with spin, and hyperfine couplings, in VASP (179 atoms): 2,396 s on 16 vCPUs (AMD EPYC).", "HSE06 single point with spin, and hyperfine couplings, in VASP (179 atoms): 3,105 s on 32 vCPUs (Intel Xeon)."]}